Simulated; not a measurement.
{"formula": "LaCoZn2", "space_group": "Cmcm", "property": "magnetic ordering temperature, exchange couplings and magnons", "method": {"name": "r²SCAN linear response, with a classical Monte Carlo", "program": "The DFT code and UppASD 6.0.2"}, "notes": ["The spins are turned slightly, with all the electrons free to relax, and the energy is mapped on E = −Σ J e·e over pairs of unit vectors, so a positive J favours parallel spins.", "The model leaves out anisotropy, which can hold a collinear order against a small gain.", "The Curie–Weiss temperature is much rougher than an ordering temperature, and can have the wrong sign where couplings compete.", "A coupling's neighbours are the number of such pairs that an atom of its first site has, on average.", "The remaining notes are on the crystal's structure and ground state.", "r²SCAN puts the magnetic metals Cr, Fe and Co too low in energy beside many of their compounds, so one that has been made can seem unstable, most of all where that element is among its competing phases.", "r²SCAN can give a metal moments that are too large, or that the real one lacks, and can choose the wrong order."], "caution": "Some of these results are doubtful; see the notes after them.", "structure": {"cell": {"a": 3.95, "b": 9.792, "c": 7.676}, "sites": [["La", "4c", 0, 0.0495, 0.25], ["Co", "4c", 0, 0.7941, 0.25], ["Zn", "8f", 0, 0.3331, 0.0485]], "relaxed_in": "r²SCAN", "starting_structure": "a calculated one from the Alexandria database"}, "values": {"neel_temperature_K": null, "mean_field_temperature_K": null, "curie_weiss_temperature_K": 69, "model_keeps_the_order": false, "magnon_bandwidth_meV": null, "mean_spins_with_what_they_induce_μB": {"Co": 0.92}, "chief_couplings": [{"pair": "Co–Co", "distance_Å": 3.95, "neighbours": 2, "spins": "parallel", "J_meV": 17.0}, {"pair": "Co–Co", "distance_Å": 4.4, "neighbours": 4, "spins": "opposed", "J_meV": -0.6}, {"pair": "Co–Co", "distance_Å": 5.28, "neighbours": 4, "spins": "opposed", "J_meV": -0.32}, {"pair": "Co–Co", "distance_Å": 5.57, "neighbours": 2, "spins": "parallel", "J_meV": -1.5}, {"pair": "Co–Co", "distance_Å": 7.68, "neighbours": 4, "spins": "opposed", "J_meV": -0.7}, {"pair": "Co–Co", "distance_Å": 7.68, "neighbours": 2, "spins": "parallel", "J_meV": 0.1}, {"pair": "Co–Co", "distance_Å": 7.9, "neighbours": 2, "spins": "parallel", "J_meV": -5.3}]}, "ground_state": {"method": "r²SCAN", "program": "dft", "energy_above_hull_meV_per_atom": 91, "magnetic_order": "antiferromagnetic", "kind_of_order_is_decided_in_this_method": false}, "notes_on_the_results": {"notes": ["In this calculation it is a metal.", "All of one atom's couplings add up to: Co +30.4 meV. In such a sum each counts as positive where it favours this order. The model fades them out between 12 and 24 Å, and each sum is of the faded ones, though the chief couplings are given whole. In the model, parallel spins lie 6.3 meV per spin above this order, with the structure held.", "Cooled in UppASD, the model ends in a spiral or canted state, 1.8 meV per spin below this order. That gain is 10.6% of the cooled state's energy. In that state the Co–Co pairs at 4.40 Å that are opposed in this order have a mean cosine of +0.36, and the Co–Co pairs at 5.57 Å that are parallel in this order have a mean cosine of −0.73.", "In a classical Monte Carlo (UppASD) the cooled state orders at 61 K, against 131 K in mean field. Since that state isn't the collinear order that was calculated, neither of its temperatures is given as a value. Couplings from small turns may not hold so far from the calculated order, so they suggest only that turning some spins would lower it. Moments this small change their size as they turn, which the model leaves out, so the temperatures may be wrong by a factor of two or more.", "The response is on a k-mesh of 455 points, with a smearing of 0.1 eV.", "A metal's distant couplings converge slowly. In our test on 142 metals of up to 16 atoms, by the force theorem, a k-mesh 1.5 times as fine, with the couplings faded out by 36 Å, changed the mean-field temperature by a median 1%. It changed those stiffnesses and magnon speeds that we would give as values by a median 3%, and one in ten by over 14%, and it reversed the order's stability against small turns in 9 of the metals.", "The remaining notes are on the crystal's structure and ground state.", "The magnetic order is undecided, since the lowest states are too close to rank with confidence."]}, "run_times": {"this_property": ["r²SCAN single point (16 atoms, 60 k-points, spin-polarised, light settings): 18 s on 4 vCPUs (AMD EPYC).", "r²SCAN single point with exchange couplings (16 atoms, 455 k-points, spin-polarised): 34 min on 16 vCPUs (Intel Xeon).", "UppASD, classical Heisenberg Monte Carlo temperature scan with the model's ground state (4 spins and 1,556 couplings per cell, supercells of some thousands of spins): 9.6 min on 2 vCPUs (AMD EPYC).", "Together these used 9.5 vCPU-hours."]}}